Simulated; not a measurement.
{"formula": "La3Mg2Pt3In", "space_group": "Amm2", "property": "electric field gradients and quadrupole couplings", "method": {"name": "r²SCAN", "program": "dft", "known_error": "These runs use's own PAW data, which differ from the ground state's."}, "notes": ["The gradients are for atoms at rest. Vzz is the tensor's principal value of largest size. A coupling is the size of eQVzz/h, for the isotope's tabulated quadrupole moment Q (Stone, IAEA, INDC(NDS)-0833, 2021). A site's number counts its element's sites in the structure's order.", "Spin–orbit coupling is left out, which can move the gradients at and beside Pt and In. In our tests it moved some heavy elements' by next to nothing, and Bi's in Bi₂Se₃ by over half."], "caution": "Some of these results are doubtful; see the notes after them.", "values": {"sites": {"La1": {"Vzz_1e21_V_per_m2": 3.77, "asymmetry": 0.05, "isotope": "139La", "quadrupole_coupling_size_MHz": 18.8, "highest_NQR_line_MHz": 4.03}, "La2": {"Vzz_1e21_V_per_m2": -6.16, "asymmetry": 0.54, "isotope": "139La", "quadrupole_coupling_size_MHz": 30.7, "highest_NQR_line_MHz": 6.38}, "Mg": {"Vzz_1e21_V_per_m2": 1.12, "asymmetry": 0.08, "isotope": "25Mg", "quadrupole_coupling_size_MHz": 5.37, "highest_NQR_line_MHz": 1.61}, "Pt1": {"Vzz_1e21_V_per_m2": 2.74, "asymmetry": 0.7, "Vzz_axis": "along a"}, "Pt2": {"Vzz_1e21_V_per_m2": 29.4, "asymmetry": 0.45, "Vzz_axis": "along a"}, "In": {"Vzz_1e21_V_per_m2": -1.62, "asymmetry": 0.15, "isotope": "115In", "quadrupole_coupling_size_MHz": 30.2, "highest_NQR_line_MHz": 5.03}}}, "structure": {"cell": {"a": 4.179, "b": 13.321, "c": 7.673}, "sites": [["La", "2a", 0, 0, 0], ["La", "4d", 0, 0.2061, 0.3706], ["Mg", "4e", 0.5, 0.1175, 0.6984], ["Pt", "2a", 0, 0, 0.5939], ["Pt", "4e", 0.5, 0.169, 0.0776], ["In", "2b", 0.5, 0, 0.345]], "relaxed_in": "r²SCAN", "starting_structure": "a guess, made by putting other elements into another crystal's structure, and relaxing or resizing it with learned potentials"}, "ground_state": {"method": "r²SCAN", "program": "dft", "energy_above_hull_meV_per_atom": 0, "magnetic_order": "none"}, "notes_on_the_results": {"notes": ["By Löwdin's projections in the DFT code, Pt1's d orbitals hold 9.21 electrons, and dxy + dx²−y² − (dxz + dyz)/2 − dz² is −0.03, with z along the axis of Vzz; Pt2's d orbitals hold 9.07 electrons, and dxy + dx²−y² − (dxz + dyz)/2 − dz² is +0.04, with z along the axis of Vzz. These counts move charge from anions to cations, so they compare only between sites with like neighbours, and to about 0.03 electron. A positive imbalance makes Vzz more positive, but uneven p orbitals, which aren't counted, often outweigh it.", "The gradient at Pt1 and Pt2 is what is left of large parts that cancel.", "At La1, La2, Mg and In, a coarser mesh of k-points may change the gradient by up to a quarter, or by 0.04 × 10²¹ V/m² where it is small.", "We haven't compared a gradient at Pt1 and Pt2 with measurement, so the known error doesn't cover it."]}, "run_times": {"this_property": ["r²SCAN single point with electric field gradients (9 atoms, 1,920 k-points): 2.0 min on 16 vCPUs (Intel Xeon).", "r²SCAN single point with electric field gradients on a coarser k-mesh as a check (9 atoms, 960 k-points): 84 s on 4 vCPUs (Intel Xeon).", "r²SCAN single point (9 atoms, 420 k-points): 65 s on 4 vCPUs (AMD EPYC).", "Together these used 42 vCPU-minutes."]}}